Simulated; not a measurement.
{"formula": "Eu2O3", "space_group": "C2/m", "property": "refractive index and optical absorption", "method": {"name": "r²SCAN by independent particles, moved to HSE06's gap, without excitons, local fields, phonons or spin–orbit coupling", "program": "dft", "known_error": "Our tests don't cover a spectrum that fails its checks."}, "notes": ["The remaining notes are on the crystal's structure and ground state.", "A real form can lie above another if it is made at high pressure or temperature. DFT can also misrank two forms, as r²SCAN puts rutile above anatase, and hcp Co above bcc.", "r²SCAN puts Eu's filled 4f levels too high, which narrows the gap of a compound of divalent Eu or closes it, and its volume can be 5% too small. It also binds trivalent Eu too weakly, by about 0.6 eV for each Eu atom beyond its usual error, in our test against measurement.", "Beside the open 4f shell of trivalent Ce, Eu or Yb, the gap in r²SCAN usually opens at the 4f levels, and was 4 to 8 times too narrow in our tests on five oxides.", "r²SCAN can choose the wrong magnetic order, or give one to a crystal that really has none."], "caution": "Some of these results are doubtful; see the notes after them.", "structure": {"cell": {"a": 13.88, "b": 3.648, "c": 8.786, "beta": 99.49}, "sites": [["Eu", "4i", 0.1371, 0, 0.4911], ["Eu", "4i", 0.186, 0, 0.1356], ["Eu", "4i", 0.4656, 0, 0.1902], ["O", "2a", 0, 0, 0], ["O", "4i", 0.0256, 0, 0.6571], ["O", "4i", 0.2983, 0, 0.3696], ["O", "4i", 0.3251, 0, 0.0252], ["O", "4i", 0.3704, 0, 0.7107]], "relaxed_in": "r²SCAN", "starting_structure": "a calculated one from the Materials Project"}, "values": {"refractive_index_at_589_nm": null, "onset_of_direct_absorption_at_1_per_μm_eV": null}, "ground_state": {"method": "r²SCAN", "program": "dft", "energy_above_hull_meV_per_atom": 28, "magnetic_order": "ferromagnetic"}, "notes_on_the_results": {"notes": ["The unshifted direct gap is under 0.15 eV. The dipoles grow as one over that gap, and a shift doesn't shrink them, so the absorption near the edge can be far too high. So none of the figures in these notes is given as a value.", "Optical spectrum by independent particles, in the DFT code with r²SCAN, without excitons, local fields, phonons or spin–orbit coupling. Every transition is moved up by 3.05 eV, which makes the least direct gap 3.17 eV, as in HSE06. The band gap in HSE06 is 3.08 eV, and without phonons nothing is absorbed between the two.", "The transition across r²SCAN's least direct gap, at Γ, is forbidden or nearly so: its Kane energy 2|p|²/m is under 0.01 eV. No transition at that point up to 3.0 eV higher has a mean Kane energy of 1 eV.", "Averaged over polarisations, absorption reaches 1 per μm (10⁴ cm⁻¹) at 3.17 eV, which is 0.09 eV above the band gap of 3.08 eV, and 10 per μm at 3.31 eV. At 589 nm (2.10 eV) there is none.", "The polarisations' onsets lie close together: their spread, from where one reaches 1 per μm to where all do, is 0.04 eV.", "Up to 10 eV, the mean ε₂, smoothed by 0.1 eV, has a peak of 6.0 at 3.7 eV.", "With the ions held, the mean permittivity is 4.70 in the static limit, for a long-wave index of 2.17 and a birefringence of 0.041. At 589 nm the mean refractive index is 2.29 (2.26 along b, 2.28 at 16° from c and 2.33 at 25° from a), with a birefringence of 0.068. The mean index rises by 0.1229 from 656 to 486 nm, for an Abbe number of 10.5.", "Sunlight (AM1.5G) offers 1.5 mA/cm² above the band gap of 3.08 eV, of which a film 500 nm thick on a mirror, with no reflection at its front, absorbs 1.1 by direct transitions. With only the radiative loss of a perfect absorber with that gap, the film's efficiency would be 2.9%.", "The shift exceeds the gap that it corrects, so the strength of the absorption near the edge is uncertain. In a magnet one shift for all transitions is crude, and those within an ion's own shell, which colour many such crystals, are missing. r²SCAN misplaces the f levels of Eu, so the transitions from or to them are unreliable.", "The remaining notes are on the crystal's structure and ground state.", "The crystal lies 28 meV per atom above another structure of this formula, a measured one (COD 2300536) in space group Ia-3.", "Its Eu has a moment of about 6 μB, which marks it as trivalent, or nearly so. The real trivalent ion has no moment in its ground state, since its orbital moment, which is left out here, cancels its spin. r²SCAN also puts its one empty majority-spin 4f level at or just above the Fermi level, which closes any real gap or makes it far too narrow."]}, "run_times": {"this_property": ["HSE06 single point with band energies (15 atoms, 36 k-points, bands at 3 k-points, spin-polarised): 61 s on 16 vCPUs (AMD EPYC).", "r²SCAN single point with independent-particle optics (15 atoms, 432 k-points, 216-point k-mesh for the optics, 215 bands, k·p interpolation between the k-points, spin-polarised): 2.1 min on 16 vCPUs (AMD EPYC).", "r²SCAN single point with independent-particle optics (15 atoms, 432 k-points, 1 k-point for the optics, 90 empty bands, spin-polarised): 3.7 min on 16 vCPUs (AMD EPYC).", "Together these used 1.8 vCPU-hours."]}}